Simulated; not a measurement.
{"formula": "Y3RhZn", "space_group": "Fmmm", "property": "electric field gradients and quadrupole couplings", "method": {"name": "r²SCAN", "program": "dft", "known_error": "In our tests on 74 crystals, 83 quadrupole couplings of various elements lay typically 10% from the measured ones, and within 25% four times in five, though small ones can be far off."}, "notes": ["The gradients are for atoms at rest. Vzz is the tensor's principal value of largest size. A coupling is the size of eQVzz/h, for the isotope's tabulated quadrupole moment Q (Stone, IAEA, INDC(NDS)-0833, 2021). A site's number counts its element's sites in the structure's order."], "caution": "Some of these results are doubtful; see the notes after them.", "values": {"sites": {"Y1": {"Vzz_1e21_V_per_m2": 3.49, "asymmetry": 0.21}, "Y2": {"Vzz_1e21_V_per_m2": 5.84, "asymmetry": 0.26}, "Rh": {"Vzz_1e21_V_per_m2": -5.34, "asymmetry": 0.95}, "Zn": {"Vzz_1e21_V_per_m2": -0.56, "asymmetry": 0.73, "Vzz_axis": "along c", "isotope": "67Zn", "quadrupole_coupling_size_MHz": 1.65, "highest_NQR_line_MHz": 0.456}}}, "structure": {"cell": {"a": 6.306, "b": 9.328, "c": 16.154}, "sites": [["Y", "8i", 0, 0, 0.1971], ["Y", "16m", 0, 0.1858, 0.3981], ["Rh", "8f", 0.25, 0.25, 0.25], ["Zn", "8g", 0.1918, 0, 0]], "relaxed_in": "r²SCAN", "starting_structure": "a calculated one from the Alexandria database"}, "ground_state": {"method": "r²SCAN", "program": "dft", "energy_above_hull_meV_per_atom": 46, "magnetic_order": "none"}, "notes_on_the_results": {"notes": ["At Y1, Y2 and Rh, a coarser mesh of k-points may change the gradient by up to a quarter, or by 0.04 × 10²¹ V/m² where it is small.", "Where the asymmetry is near 1, Vzz's sign and axis say little."]}, "run_times": {"this_property": ["r²SCAN single point with electric field gradients, 2 runs (10 atoms): 15 s (768 k-points) and 25 s (2,025 k-points) on 16 vCPUs (AMD EPYC)."]}}